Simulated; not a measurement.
{"series": "A metal's adatom takes a ligand from the terrace and desorbs (the metal and its face: Rh on Rh(111); the element that it takes: Br; the atoms of that element that it already has: 2; its other ligands, which are O atoms: 0)", "what_changes": "the atoms of that element on the cell's terrace", "about": "These values are gathered from the members' own records, and the series may have further members that aren't given here. A pair of members is compared in the methods that have both. The methods disagree on it if two put it in opposite orders, each by more than any stated margin, and it's otherwise too close to tell if one is within that margin. Signs are counted likewise. A percentage is null where the mean size is within the margin. Agreement between methods doesn't show that they're right.", "quantities": [{"quantity": "the barrier to the ligand's uptake, from the lowest earlier minimum, in eV", "methods_and_checks": ["Plane-wave PAW DFT on slabs in the DFT code, with no zero-point terms. A learned potential proposed the structures, r²SCAN+rVV10 converged them, and any other method is a single point on those. This sort of step hasn't been checked against measurements. In a related check of 14 measured bonds of H, O, Cl and I atoms to metals, r²SCAN+rVV10 overbound by a mean 12% (28% in the four with a halogen), where RPBE erred by 5%. The methods' agreement is therefore also counted without them. Each member's path starts from just one arrangement. So a difference of several tenths of an eV, or as much as a barrier itself, may only reflect the side from which the ligand comes, or a missed path."], "members": [{"member": "1", "note": "Its own record lists a doubt. One of its adsorbed product's ligands still sits in a hollow of the terrace.", "r²SCAN+rVV10": 0.29, "rev-vdW-DF2": 0.24, "RPBE": 0.22}, {"member": "4", "note": "Its own record lists a doubt. Its path ends 0.24 eV above the lowest adsorbed product found.", "r²SCAN+rVV10": 0.2, "rev-vdW-DF2": 0.16, "RPBE": 0.17}], "agreement": {"margin": 0.03, "rev-vdW-DF2 against r²SCAN+rVV10": {"on_each_member's_sign": {"agree": 2, "disagree": 0}, "on_each_pair's_order": {"agree": 1, "disagree": 0}, "mean_difference": -0.045, "mean_absolute_difference_as_percent_of_the_mean_size": 18.4, "mean_absolute_difference_in_changes_between_members_as_percent_of_their_mean_size": 11.1}, "RPBE against r²SCAN+rVV10": {"on_each_member's_sign": {"agree": 2, "disagree": 0}, "on_each_pair's_order": {"agree": 1, "disagree": 0}, "mean_difference": -0.05, "mean_absolute_difference_as_percent_of_the_mean_size": 20.4, "mean_absolute_difference_in_changes_between_members_as_percent_of_their_mean_size": 44.4}}}, {"quantity": "the reaction energy of the ligand's uptake, to the lowest adsorbed product found, in eV", "methods_and_checks": ["Plane-wave PAW DFT on slabs in the DFT code, with no zero-point terms. A learned potential proposed the structures, r²SCAN+rVV10 converged them, and any other method is a single point on those. This sort of step hasn't been checked against measurements. In a related check of 14 measured bonds of H, O, Cl and I atoms to metals, r²SCAN+rVV10 overbound by a mean 12% (28% in the four with a halogen), where RPBE erred by 5%. The methods' agreement is therefore also counted without them."], "members": [{"member": "1", "note": "Its own record lists a doubt. One of its adsorbed product's ligands still sits in a hollow of the terrace.", "r²SCAN+rVV10": 0.28, "rev-vdW-DF2": 0.24, "RPBE": 0.21}, {"member": "4", "note": "Its own record lists a doubt.", "r²SCAN+rVV10": -0.14, "rev-vdW-DF2": -0.19, "RPBE": -0.18}], "agreement": {"margin": 0.03, "rev-vdW-DF2 against r²SCAN+rVV10": {"on_each_member's_sign": {"agree": 2, "disagree": 0}, "on_each_pair's_order": {"agree": 1, "disagree": 0}, "mean_difference": -0.045, "mean_absolute_difference_as_percent_of_the_mean_size": 21.4, "mean_absolute_difference_in_changes_between_members_as_percent_of_their_mean_size": 2.4}, "RPBE against r²SCAN+rVV10": {"on_each_member's_sign": {"agree": 2, "disagree": 0}, "on_each_pair's_order": {"agree": 1, "disagree": 0}, "mean_difference": -0.055, "mean_absolute_difference_as_percent_of_the_mean_size": 26.2, "mean_absolute_difference_in_changes_between_members_as_percent_of_their_mean_size": 7.1}}}, {"quantity": "the desorption energy of the lowest adsorbed product found, in eV", "methods_and_checks": ["Plane-wave PAW DFT on slabs in the DFT code, with no zero-point terms. A learned potential proposed the structures, r²SCAN+rVV10 converged them, and any other method is a single point on those. This sort of step hasn't been checked against measurements. In a related check of 14 measured bonds of H, O, Cl and I atoms to metals, r²SCAN+rVV10 overbound by a mean 12% (28% in the four with a halogen), where RPBE erred by 5%. The methods' agreement is therefore also counted without them."], "members": [{"member": "1", "note": "Its own record lists a doubt. One of its adsorbed product's ligands still sits in a hollow of the terrace.", "r²SCAN+rVV10": 5.83, "rev-vdW-DF2": 5.4, "RPBE": 3.38}, {"member": "4", "note": "Its own record lists a doubt.", "r²SCAN+rVV10": 5.53, "rev-vdW-DF2": 5.18, "RPBE": 2.89}], "agreement": {"margin": 0.03, "all methods but RPBE": {"on_each_member's_sign": {"agree": 2, "disagree": 0}, "on_each_pair's_order": {"agree": 1, "disagree": 0}}, "all methods": {"on_each_member's_sign": {"agree": 2, "disagree": 0}, "on_each_pair's_order": {"agree": 1, "disagree": 0}}, "rev-vdW-DF2 against r²SCAN+rVV10": {"on_each_member's_sign": {"agree": 2, "disagree": 0}, "on_each_pair's_order": {"agree": 1, "disagree": 0}, "mean_difference": -0.39, "mean_absolute_difference_as_percent_of_the_mean_size": 6.9, "mean_absolute_difference_in_changes_between_members_as_percent_of_their_mean_size": 26.7}, "RPBE against r²SCAN+rVV10": {"on_each_member's_sign": {"agree": 2, "disagree": 0}, "on_each_pair's_order": {"agree": 1, "disagree": 0}, "mean_difference": -2.54, "mean_absolute_difference_as_percent_of_the_mean_size": 44.8, "mean_absolute_difference_in_changes_between_members_as_percent_of_their_mean_size": 63.3}}}, {"quantity": "the reaction energy, to the product in the gas, in eV", "methods_and_checks": ["Plane-wave PAW DFT on slabs in the DFT code, with no zero-point terms. A learned potential proposed the structures, r²SCAN+rVV10 converged them, and any other method is a single point on those. This sort of step hasn't been checked against measurements. In a related check of 14 measured bonds of H, O, Cl and I atoms to metals, r²SCAN+rVV10 overbound by a mean 12% (28% in the four with a halogen), where RPBE erred by 5%. The methods' agreement is therefore also counted without them."], "members": [{"member": "1", "note": "Its own record lists a doubt. One of its adsorbed product's ligands still sits in a hollow of the terrace.", "r²SCAN+rVV10": 6.12, "rev-vdW-DF2": 5.64, "RPBE": 3.59}, {"member": "4", "note": "Its own record lists a doubt.", "r²SCAN+rVV10": 5.4, "rev-vdW-DF2": 4.99, "RPBE": 2.71}], "agreement": {"margin": 0.03, "all methods but RPBE": {"on_each_member's_sign": {"agree": 2, "disagree": 0}, "on_each_pair's_order": {"agree": 1, "disagree": 0}}, "all methods": {"on_each_member's_sign": {"agree": 2, "disagree": 0}, "on_each_pair's_order": {"agree": 1, "disagree": 0}}, "rev-vdW-DF2 against r²SCAN+rVV10": {"on_each_member's_sign": {"agree": 2, "disagree": 0}, "on_each_pair's_order": {"agree": 1, "disagree": 0}, "mean_difference": -0.445, "mean_absolute_difference_as_percent_of_the_mean_size": 7.7, "mean_absolute_difference_in_changes_between_members_as_percent_of_their_mean_size": 9.7}, "RPBE against r²SCAN+rVV10": {"on_each_member's_sign": {"agree": 2, "disagree": 0}, "on_each_pair's_order": {"agree": 1, "disagree": 0}, "mean_difference": -2.61, "mean_absolute_difference_as_percent_of_the_mean_size": 45.3, "mean_absolute_difference_in_changes_between_members_as_percent_of_their_mean_size": 22.2}}}]}